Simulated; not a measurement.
{"formula": "SrMg3Rh", "space_group": "Pm-3m", "property": "Bader charges", "method": {"name": "r²SCAN, with Bader's analysis of the density", "program": "our DFT code", "known_error": "In our tests on over 100 crystals, our DFT code's and VASP's mean charges of an element differed by 0.01 e in the median, and by about 0.3 e at most, in perchlorates, where our DFT code's match a calculation with all the electrons."}, "notes": ["A Bader charge is not an oxidation state: in a salt it's usually smaller, and in an alloy it also counts how the atoms share the space.", "Our own script averages the atoms' charges, and gives any maximum of the density on a bond between two like atoms of a non-metal or metalloid to those atoms.", "Electrons between the atoms, as in an electride, count as an atom's unless the density has a maximum there."], "values": {"mean_charges_e": {"Sr": 1.28, "Mg": 1.17, "Rh": -4.79}, "mean_basin_volumes_Å3": {"Sr": 23.9, "Mg": 12.3, "Rh": 67.9}}, "structure": {"cell": {"a": 5.049}, "sites": [["Sr", "1a", 0, 0, 0], ["Mg", "3c", 0, 0.5, 0.5], ["Rh", "1b", 0.5, 0.5, 0.5]], "relaxed_in": "r²SCAN", "starting_structure": "a calculated one from the Alexandria database"}, "ground_state": {"method": "r²SCAN", "program": "our DFT code", "energy_above_hull_meV_per_atom": 33, "magnetic_order": "none"}, "run_times": {"this_property": ["Our DFT code, r²SCAN single point with Bader charges (5 atoms, 686 k-points): 8 s on 4 vCPUs (AMD EPYC)."]}}